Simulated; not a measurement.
{"fragment": "MoCl", "formula": "MoCl", "covered_by": "O*, 15 in the cell, or 12.1 a nm²", "face": "tetragonal MoSi₂(112)", "about": "Part of a network of reactions for the thermal atomic layer deposition of MoSi2 on itself. The slab was cut from the crystal at rev-vdW-DF2's lattice (a = 3.215, c = 7.867 Å), and is 8.3 Å thick, with its lowest 57% of atoms held and Si outermost. In rev-vdW-DF2 it had the lowest surface energy of 19 endings of 9 low-index faces that aren't polar, each in its smallest cell, at chemical potentials midway between those of the film's equilibria with its two neighbouring solids. In rev-vdW-DF2's tests of this slab with Cl, CO and an adatom, a finer k-mesh than the energies' moved an energy of adsorption by up to 0.02 eV (1.8%), a wider cell (where the site was the same) by 0.03 eV (2.3%), and more held layers by 0.09 eV (7.4%), where the percentages are of those energies' mean size. Its outer atoms shift off their symmetric places, in patterns that lie within 0.02 eV a cell of one another. The film is taken to be this form of the crystal, though it may grow in another, or be amorphous.", "method": "Plane-wave PAW DFT in our DFT code. rev-vdW-DF2 made the structures and vibrations, from starts that learned potentials proposed, and r²SCAN+rVV10, optB88-vdW and RPBE are single points on those structures. optB88-vdW is close kin to rev-vdW-DF2, so their agreement shows little. RPBE has no dispersion, so it binds large fragments too weakly, to the slab and to each other. A star marks what is adsorbed. Energies are electronic, with no zero-point energy unless they say so. PET-MAD ran with D3 dispersion. The slab is Mo24Si60, with its lowest 48 atoms held, in a cell of 1.24 nm² by 25 Å, with a dipole correction. Its k-mesh is 2×2 shifted for structures and 3×3 for energies, which are extrapolated from a Gaussian smearing of 0.2 eV. Each energy had a search for lower electronic states. rev-vdW-DF2's also tested for a magnet, and the other methods have spin only where it found one. In a bond or a structure the slab's atoms are marked (s) and the layer's (l), and z is from the slab's highest atom under the layer alone. Atoms count as bonded within 1.22 times the sum of their covalent radii plus 0.1 Å, and hollows of different stacking aren't told apart. Wavenumbers are with the slab held still, so by the reduced mass the stretch of a bond to one of its atoms is too low, by up to about half where that atom is much the lighter. The layer is held still too, so the stretch of a heavy atom's bond to one of its light atoms can be several times too low. The layer's copies are spectators, and whatever the equation names is added to them. Every structure has that same count, which stay whole on the slab but are arranged anew, and its energy is taken against the layer alone, as its own search arranged it, which needn't be the lowest way. What is added can squeeze the spectators into the rest of a small cell, which can cost more than on a wide face at this coverage. Only a metal atom that is added, bare or in a complex, may bond to spectators, and not if one of its ligands is their like. Any other bond to one counts as another species, and so as another step. Whether such a layer would form, or last at a process's temperature, isn't tested here.", "the_layer_alone_in_rev-vdW-DF2": {"copies_by_their_bonds": {"O to 2 Si": 9, "O to 1 Mo and 2 Si": 6}, "it_rebuilds_the_face": "It moves atoms of the slab by up to about 1.5 Å."}, "known_errors": ["Against 9 binding energies of H, O and small molecules on Ru, Rh and Ir, derived from measurements, the mean absolute error was 0.33 eV (29% of the mean size) in rev-vdW-DF2, 0.49 (43%) in r²SCAN+rVV10, 0.33 (29%) in optB88-vdW and 0.29 (25%) in RPBE. In rev-vdW-DF2, all of them were too strong. RPBE's error is mostly that of NH₃ and two alkanes, which it binds too weakly or not at all. In rev-vdW-DF2, 7 differences between them of over 0.2 eV (0.61 on average) were 25% off, and 100% had the right sign. So rev-vdW-DF2 missed our pass mark (0.2 eV and 25%, with differences under 50% off and 85% right in sign). Trends between faces are barely tested. No measured case had a halogen, a precursor or a large ligand, or was on Mo or a compound.", "In all 26 whole reactions that were checked against tabulated enthalpies (of metal halides, carbonyls and RuO₄), all four methods put the way from the gaseous precursor to the film too far uphill, by a mean 1.6 to 1.9 eV a molecule (47% to 57% of the mean size). Their spread doesn't show this error, and how it's shared among the steps is unknown.", "That check is of clean faces. Among spectators only two values were checked, water's binding among O on Ru and CO's barrier to burning among O on Rh (with 0.44 of a layer, against the measured 0.5), and the mean absolute error was 0.18 eV (20% of the mean size) in rev-vdW-DF2, 0.33 (37%) in r²SCAN+rVV10, 0.18 (21%) in optB88-vdW and 0.27 (30%) in RPBE. These are too few for a pass.", "A lower arrangement may exist. A fragment that is no step's reactant has seldom had such a start.", "Of 161 random states and tops on covered faces, a search twice as long from another seed found one lower by over 0.1 eV for 29 (18%), by 1.12 eV at most, and only a higher one for 25. It found one for 1 of the 2 that had none.", "In 14 random cases with no spin in the narrower cells, VASP's r²SCAN+rVV10 gave the saddles' heights over their two ends within 0.008 eV of this program's on average (1.0% of their mean size), and 0.04 eV at worst."], "search": "The learned potential PET-MAD relaxed 56 starts, and then 32 changes to the lowest. Some were set aside, as one of the slab's atoms left its site (1 start). Another learned potential relaxed the lowest again. DFT relaxed 6 of the proposed structures. The given state is from one that was taken from the path of a step.", "reaction": "Mo(solid) + HCl(g) → MoCl* + 0.5 H2(g)", "its_energy_eV": {"covered": {"rev-vdW-DF2": 0.77, "r²SCAN+rVV10": 0.62, "optB88-vdW": 0.62, "RPBE": 0.97, "range": "0.35 eV, 47% of their mean size (0.15 eV without RPBE)", "signs": "agree"}, "clean": {"rev-vdW-DF2": -1.42, "r²SCAN+rVV10": -1.59, "optB88-vdW": -1.48, "RPBE": -1.39}}, "rise_from_the_clean_face_eV": {"rev-vdW-DF2": 2.19, "r²SCAN+rVV10": 2.21, "optB88-vdW": 2.1, "RPBE": 2.36, "range": "0.26 eV, 12% of their mean size (0.11 eV without RPBE)", "signs": "agree"}, "in_rev-vdW-DF2": {"bonded": "Mo to 3 Mo and 5 Si; Cl to 1 Si", "bonded_on_the_clean_face": "Mo to 2 Mo and 5 Si", "bonds_to_the_slab_Å": {"Mo1–Si(s)": [2.49, 2.56, 2.64, 2.7, 2.71], "Mo1–Mo(s)": [2.64, 2.94, 3.29], "Cl2–Si(s)": [2.21]}, "own_bonds_Å": {"Mo1–Cl2": 2.55}, "bader_charge_e": -0.2, "bader_charges_e": {"Mo1": 0.41, "Cl2": -0.61}, "work_function_eV": {"the_layer_alone": 5.82, "with_it": 5.99}, "to_the_nearest_spectators_Å": ["Cl2–O(l) 2.76", "Mo1–O(l) 3.22", "Cl2–O(l) 3.28"], "structure_Å": "Mo1 0.00 0.00 -0.76; Cl2 0.51 0.12 1.74; Mo(s) -1.39 0.05 -3.74; Si(s) 1.11 -0.81 -3.02; Si(s) 0.25 1.83 -2.43; Mo(s) -0.62 -2.33 -1.84; Mo(s) 2.66 0.81 -1.74; Si(s) -2.43 -0.70 -0.34; Si(s) -1.15 2.39 -0.23; Si(s) 2.28 -0.55 0.57; O(l) 1.94 -2.11 0.94; O(l) 0.05 2.74 0.92; O(l) 3.74 -0.24 1.26"}, "doubts": ["Some of these results are doubtful; see the notes after them."], "notes_on_the_results": {"doubts": ["MoCl*, with the layer, moves an atom of the slab by about 1.7 Å, so it doesn't simply lie on the face as that was cut.", "MoCl* has an atom of Mo sunk below the slab's outer ones, and lies 0.14 eV in rev-vdW-DF2 under its lowest pose without that. Sites under a face weren't sought, so another face's or fragment's may have been missed."]}, "run_times": ["a search for a fragment's layers with the learned potential PET-MAD (105 atoms): 2,355 s on 16 vCPUs (AMD EPYC).", "anneals by molecular dynamics, and relaxations with a learned potential, and not DFT (99 atoms): 109 s on one shared H100.", "relaxations with a learned potential, and not DFT, 2 runs (99 to 101 atoms): 1 s each on one shared H100.", "rev-vdW-DF2 relaxation of a slab in our DFT code, 11 runs (99 to 101 atoms): 56 to 563 s each on 16 vCPUs (AMD EPYC, Intel Xeon).", "rev-vdW-DF2 single point on a slab in our DFT code, with a search for lower electronic states, 3 runs (99 to 101 atoms): 24 to 250 s each on 16 vCPUs (AMD EPYC).", "a search for a fragment's poses with the learned potential PET-MAD (86 atoms): 152 s on 16 vCPUs (AMD EPYC).", "a search for a fragment's poses among spectators with the learned potential PET-MAD (101 atoms): 712 s on 16 vCPUs (AMD EPYC).", "r²SCAN+rVV10 single point on a slab in our DFT code, with a search for lower electronic states, 2 runs (99 to 101 atoms): 122 to 172 s each on 16 vCPUs (AMD EPYC, Intel Xeon).", "optB88-vdW single point on a slab in our DFT code, with a search for lower electronic states, 2 runs (99 to 101 atoms): 39 s each on 16 vCPUs (AMD EPYC).", "RPBE single point on a slab in our DFT code, with a search for lower electronic states, 2 runs (99 to 101 atoms): 28 to 53 s each on 16 vCPUs (AMD EPYC, Intel Xeon).", "rev-vdW-DF2 force constants of an adsorbate by finite differences in our DFT code (101 atoms): 189 s on 16 vCPUs (Intel Xeon)."]}